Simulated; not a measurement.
{"formula": "HfRh3B", "space_group": "Pm-3m", "property": "surface energy and work function", "of": {"face": "(1 1 0)", "termination": "half a plane of Rh, with HfRhB at 1.45 Å beneath it as cut"}, "method": {"name": "r²SCAN on a slab", "program": "dft", "known_error": "In our r²SCAN tests, work functions were 0.2 eV too low on average and up to 0.7 (37 faces of 16 crystals), and five elements' mean surface energies within 21% of measurement; compounds' are untested."}, "notes": ["The surface stress is rough: in our test on one face of a metal, it went from 0.8 to 1.9 N/m with the mesh and the thickness.", "The cut leaves half of one plane on each side, and a face that ends in a whole plane can have very different values.", "The cut breaks 25.3 Hf–Rh (2.90 Å), 25.3 Rh–Rh (2.90 Å) and 8.4 Rh–B (2.05 Å) bonds per nm², for the two new faces together.", "The slab is bare and stoichiometric. A learned potential (PET-OMat) chose its cut and starting positions, from which r²SCAN relaxed it. A reconstruction may have been missed, and no other thickness was tried.", "The values leave out spin–orbit coupling."], "caution": "The crystal's structure or ground state is in some doubt; see the notes after the results.", "values": {"surface_energy_J_per_m2": 2.35, "work_function_eV": 4.02, "tensile_surface_stress_averaged_over_directions_N_per_m": 1.4, "outer_atoms_move_out_from_slab_middle_A": {"Rh": -0.2}}, "structure": {"cell": {"a": 4.096}, "sites": [["Hf", "1a", 0, 0, 0], ["Rh", "3c", 0, 0.5, 0.5], ["B", "1b", 0.5, 0.5, 0.5]], "relaxed_in": "r²SCAN", "starting_structure": "a calculated one from the Materials Project", "slab": {"atoms": 50, "thickness_A": 14.5, "surface_cell": {"a": 5.79, "b": 8.19, "gamma": 90.0}}}, "ground_state": {"method": "r²SCAN", "program": "dft", "energy_above_hull_meV_per_atom": 43, "magnetic_order": "none"}, "notes_on_the_results": {"notes": ["Another cut of this face gives 2.51 J/m², as the mean of its two sides.", "The remaining notes are on the crystal's structure and ground state.", "The ground state's bands, in r²SCAN, touch or overlap only slightly, and that functional can close a real gap."]}, "run_times": {"this_property": ["The learned potential PET-OMat, first guess at the structure, which DFT may not use (5 atoms): 7 s on 4 vCPUs (AMD EPYC).", "The learned potential PET-OMat, screening and relaxations of candidate slabs, 3 runs (at most 112 atoms): from 32 s (1 face) to 3.0 min (7 faces) on 16 vCPUs, summing to 4.2 min.", "r²SCAN relaxation in a fixed cell (20 atoms, 81 k-points, cell with vacuum, 5 steps): 43 s on 4 vCPUs (Intel Xeon).", "r²SCAN relaxation in a fixed cell (40 atoms, 45 k-points, cell with vacuum, 5 steps): 5 s on one H100 GPU.", "r²SCAN relaxation in a fixed cell, 4 runs (cell with vacuum): from 28 s (25 atoms, 63 k-points, 5 steps) to 81 s (60 atoms, 28 k-points, 6 steps) on 16 vCPUs (AMD EPYC), summing to 3.7 min.", "r²SCAN single point, 7 runs: from 19 s (5 atoms, 3,136 k-points) to 9.4 min (10 atoms, 1,680 k-points) on 4 vCPUs, summing to 13 min.", "r²SCAN single point, 5 runs (cell with vacuum): from 36 s (30 atoms, 100 k-points) to 1.9 min (60 atoms, 60 k-points) on 16 vCPUs, summing to 6.7 min.", "Together these used 4.8 vCPU-hours and 5 s of an H100.", "These runs were for 6 cuts of its faces together."]}}